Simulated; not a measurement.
{"formula": "SrCo3(P2O7)2", "space_group": "P2_1/c", "property": "band gap and magnetic moments under pressure", "method": {"name": "r²SCAN+U (U = 2.3 eV on Co), from cells of slightly less and more volume with the shape and atoms relaxed, at 0 K", "program": "dft", "known_error": "In our tests of r²SCAN on nine mostly stiff crystals without moments, the gap's dE/d ln V was on average 1.0 eV from the measured one and its dE/dP 7 meV per GPa, though a soft crystal's error per GPa can be many times that, and those tests say nothing of a magnet's slopes."}, "notes": ["The remaining notes are on the crystal's structure and ground state.", "In our tests on oxides, the gap in r²SCAN with a U missed measured ones by 0.5 eV on average, and was about as often too wide as too narrow.", "r²SCAN+U can choose the wrong magnetic order, or give one to a crystal that really has none."], "caution": "Some of these results are doubtful; see the notes after them.", "values": {"gap_slope_with_pressure_meV_per_GPa": -8.9, "gap_slope_with_log_volume_eV": 0.86, "least_direct_gap_slope_with_log_volume_eV": 0.9, "log_moment_slope_with_log_volume": 0.01, "hydrostatic_bulk_modulus_GPa": 96.9}, "structure": {"cell": {"a": 7.483, "b": 7.739, "c": 9.539, "beta": 112.11}, "sites": [["Sr", "2a", 0, 0, 0], ["Co", "2b", 0.5, 0, 0], ["Co", "4e", 0.3137, 0.1257, 0.4731], ["P", "4e", 0.1037, 0.0571, 0.7022], ["P", "4e", 0.3889, 0.704, 0.1941], ["O", "4e", 0.098, 0.5164, 0.8051], ["O", "4e", 0.122, 0.1784, 0.5843], ["O", "4e", 0.1832, 0.629, 0.179], ["O", "4e", 0.2295, 0.1161, 0.8642], ["O", "4e", 0.3438, 0.6242, 0.6125], ["O", "4e", 0.4735, 0.5776, 0.1134], ["O", "4e", 0.5003, 0.711, 0.3646]], "relaxed_in": "r²SCAN+U (U = 2.3 eV on Co)", "starting_structure": "a measured one from the Crystallography Open Database"}, "ground_state": {"method": "r²SCAN+U", "program": "dft", "energy_above_hull_meV_per_atom": 0, "band_gap_eV": 3.62, "magnetic_order": "antiferromagnetic"}, "notes_on_the_results": {"notes": ["With 2% less and more volume (steps of 0.02 in ln V), and the shape and atoms relaxed, in the same magnetic order, the pressure changes by +2.04 and −1.83 GPa, which is a bulk modulus of 96.9 GPa. Each 1% of volume changes a by 0.36%, b by 0.44% and c by 0.24%, and the angles too.", "The r²SCAN+U gap changes by −20 meV when squeezed and by +14 meV when stretched, so dE/d ln V is 0.86 eV and dE/dP is −8.9 meV per GPa.", "The least direct gap changes by −20 meV when squeezed and by +16 meV when stretched, so its dE/d ln V is 0.90 eV and its dE/dP is −9.3 meV per GPa.", "The integral of the spin density's size, which is 0.41 μB per atom, changes by −0.02% when squeezed and by +0.02% when stretched, so d ln m/d ln V is 0.01.", "A slope of under 1 eV in the volume is within the method's error, so even its sign is unsure."]}, "run_times": {"this_property": ["r²SCAN+U relaxation in a fixed cell, 7 runs (44 atoms, 80 k-points, spin-polarised): from 4.0 min (2 steps) to 9.0 min (6 steps) on 16 vCPUs (AMD EPYC), summing to 46 min.", "r²SCAN+U single point with band energies, 3 runs (44 atoms, 80 k-points, spin-polarised): from 2.4 min to 2.8 min (both of those: bands at 42 k-points) on 16 vCPUs (AMD EPYC), summing to 7.5 min.", "Together these used 14 vCPU-hours."]}}